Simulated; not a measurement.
{"formula": "Ti3Ni2Au3", "space_group": "P-62m", "property": "electric field gradients and quadrupole couplings", "method": {"name": "r²SCAN", "program": "our DFT code", "known_error": "These runs use's own PAW data, which differ from the ground state's."}, "notes": ["The gradients are for atoms at rest. Vzz is the tensor's principal value of largest size. A coupling is the size of eQVzz/h, for the isotope's tabulated quadrupole moment Q (Stone, IAEA, INDC(NDS)-0833, 2021).", "Spin–orbit coupling is left out, which can move the gradients at and beside Au. In our tests it moved some heavy elements' by next to nothing, and Bi's in Bi₂Se₃ by over half."], "caution": "Some of these results are doubtful; see the notes after them.", "structure": {"cell": {"a": 6.767, "c": 3.065}, "sites": [["Ti", "3f", 0.4146, 0, 0], ["Ni", "2d", "1/3", "2/3", 0.5], ["Au", "3g", 0.7559, 0, 0.5]], "relaxed_in": "r²SCAN", "starting_structure": "a calculated one from the Alexandria database"}, "values": {"sites": {"Ti": {"Vzz_1e21_V_per_m2": -1.98, "asymmetry": 0.65, "isotope": "49Ti", "quadrupole_coupling_size_MHz": 11.8, "highest_NQR_line_MHz": 2.42}, "Ni": {"Vzz_1e21_V_per_m2": 4.11, "asymmetry": 0.0, "isotope": "61Ni", "quadrupole_coupling_size_MHz": 16.1, "highest_NQR_line_MHz": 8.05}, "Au": {"Vzz_1e21_V_per_m2": 25.6, "asymmetry": 0.75, "Vzz_axis": "along c", "isotope": "197Au", "quadrupole_coupling_size_MHz": 338, "highest_NQR_line_MHz": 184}}}, "ground_state": {"method": "r²SCAN", "program": "our DFT code", "energy_above_hull_meV_per_atom": 24, "magnetic_order": "none"}, "notes_on_the_results": {"notes": ["By Löwdin's projections in our DFT code, Au's d orbitals hold 9.59 electrons, and dxy + dx²−y² − (dxz + dyz)/2 − dz² is −0.03, with z along the axis of Vzz. These counts move charge from anions to cations, so they compare only between sites with like neighbours, and to about 0.03 electron. A positive imbalance makes Vzz more positive, but uneven p orbitals, which aren't counted, often outweigh it.", "The gradient at Au is less sure than the known error says. Those of linear gold(I) were 11 to 38% too small, and those of square-planar gold(III) up to 1.9 mm/s off, most of all where the measured one is near zero.", "The gradient at Ni is less sure than the known error says. In our repeats of gradients over 0.3 × 10²¹ V/m² that passed our other checks, our DFT code's and VASP's sizes differed by over a quarter at 17 of 48 sites of Ni, against 4% of the sites of most other elements.", "At Ti and Ni, a coarser mesh of k-points may change the gradient by up to a quarter, or by 0.04 × 10²¹ V/m² where it is small."]}, "run_times": {"this_property": ["Our DFT code, r²SCAN single point with electric field gradients (8 atoms, 3,888 k-points): 2.3 min on 4 vCPUs (Intel Xeon).", "Our DFT code, r²SCAN single point with electric field gradients on a coarser k-mesh as a check (8 atoms, 2,100 k-points): 36 s on 4 vCPUs (Intel Xeon).", "Our DFT code, r²SCAN single point (8 atoms, 1,024 k-points): 59 s on 4 vCPUs (AMD EPYC).", "Together these used 16 vCPU-minutes."]}}